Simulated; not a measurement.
{"formula": "Y2SnF8", "space_group": "C2/m", "property": "infrared spectrum", "method": {"name": "r²SCAN, from the harmonic vibrations at Γ and the Born charges", "program": "dft", "known_error": "In our tests of r²SCAN on 200 measured infrared and Raman lines of 41 crystals, half of the frequencies were within 1.6% and nine in ten within 7%, soft ones worst, but no intensity was compared with a measurement."}, "notes": ["By symmetry, the optical modes are 10Ag + 5Bg, seen in Raman spectra alone; and 5Au + 10Bu, seen in infrared spectra alone.", "Only a few kinds of bond are examined in naming a mode's motion, so it may also stretch others.", "The lines are at their harmonic, transverse frequencies, and a negative one is imaginary. Stability away from Γ wasn't calculated. Intensities are areas, averaged over directions and for a mole of the formula as it's written. A relative one has the largest as 100, and is null where symmetry forbids the line. Brackets give the direction of the field that is absorbed. Only the main shares of the kinetic energy are given.", "The values leave out spin–orbit coupling.", "The remaining notes are on the crystal's structure and ground state.", "The gap of a halide in r²SCAN is typically 25 to 35% too narrow, by our tests."], "caution": "Some of these results are doubtful; see the notes after them.", "values": {"infrared_active_lines": 15, "strongest_line_cm-1": 162, "its_intensity_km_per_mol": 611, "total_intensity_km_per_mol": 3902, "highest_polar_longitudinal_frequency_cm-1": 494, "lines": [{"frequency_cm-1": -15, "symmetry": "Au (∥ b)", "relative_intensity": 41, "raman_active": false, "kinetic_energy": "Sn 72%, F 17%"}, {"frequency_cm-1": 54, "symmetry": "Bu (⊥ b)", "relative_intensity": 39, "raman_active": false, "kinetic_energy": "Sn 66%, F 27%"}, {"frequency_cm-1": 83, "symmetry": "Bu (⊥ b)", "relative_intensity": 38, "raman_active": false, "kinetic_energy": "Sn 58%, F 38%"}, {"frequency_cm-1": 120, "symmetry": "Bg", "relative_intensity": null, "raman_active": true, "kinetic_energy": "Y 88%"}, {"frequency_cm-1": 144, "symmetry": "Bu (⊥ b)", "relative_intensity": 52, "raman_active": false, "kinetic_energy": "F 89%"}, {"frequency_cm-1": 153, "symmetry": "Ag", "relative_intensity": null, "raman_active": true, "kinetic_energy": "Y 53%, F 47%"}, {"frequency_cm-1": 162, "symmetry": "Au (∥ b)", "relative_intensity": 100, "raman_active": false, "kinetic_energy": "F 74%, Y 25%"}, {"frequency_cm-1": 164, "symmetry": "Ag", "relative_intensity": null, "raman_active": true, "kinetic_energy": "F 80%, Y 20%"}, {"frequency_cm-1": 175, "symmetry": "Bu (⊥ b)", "relative_intensity": 8, "raman_active": false, "kinetic_energy": "F 89%"}, {"frequency_cm-1": 203, "symmetry": "Au (∥ b)", "relative_intensity": 58, "raman_active": false, "kinetic_energy": "F 81%, Y 19%", "motion": "stretches Y–F"}, {"frequency_cm-1": 205, "symmetry": "Ag", "relative_intensity": null, "raman_active": true, "kinetic_energy": "F 86%"}, {"frequency_cm-1": 235, "symmetry": "Ag", "relative_intensity": null, "raman_active": true, "kinetic_energy": "F 85%"}, {"frequency_cm-1": 249, "symmetry": "Bg", "relative_intensity": null, "raman_active": true, "kinetic_energy": "F 96%"}, {"frequency_cm-1": 250, "symmetry": "Bu (⊥ b)", "relative_intensity": 75, "raman_active": false, "kinetic_energy": "F 49%, Y 41%"}, {"frequency_cm-1": 261, "symmetry": "Bu (⊥ b)", "relative_intensity": 86, "raman_active": false, "kinetic_energy": "F 66%, Y 30%", "motion": "stretches Y–F"}, {"frequency_cm-1": 263, "symmetry": "Au (∥ b)", "relative_intensity": 2, "raman_active": false, "kinetic_energy": "F 100%", "motion": "stretches Y–F"}, {"frequency_cm-1": 263, "symmetry": "Ag", "relative_intensity": null, "raman_active": true, "kinetic_energy": "Y 68%, F 32%"}, {"frequency_cm-1": 263, "symmetry": "Bg", "relative_intensity": null, "raman_active": true, "kinetic_energy": "F 94%", "motion": "stretches Y–F"}, {"frequency_cm-1": 280, "symmetry": "Bu (⊥ b)", "relative_intensity": 60, "raman_active": false, "kinetic_energy": "F 84%, Y 16%", "motion": "stretches Y–F"}, {"frequency_cm-1": 298, "symmetry": "Au (∥ b)", "relative_intensity": 23, "raman_active": false, "kinetic_energy": "F 94%", "motion": "stretches Y–F"}, {"frequency_cm-1": 303, "symmetry": "Ag", "relative_intensity": null, "raman_active": true, "kinetic_energy": "F 86%"}, {"frequency_cm-1": 313, "symmetry": "Bg", "relative_intensity": null, "raman_active": true, "kinetic_energy": "F 98%", "motion": "stretches Y–F"}, {"frequency_cm-1": 324, "symmetry": "Bu (⊥ b)", "relative_intensity": 4, "raman_active": false, "kinetic_energy": "F 98%"}, {"frequency_cm-1": 335, "symmetry": "Ag", "relative_intensity": null, "raman_active": true, "kinetic_energy": "F 96%", "motion": "stretches Y–F"}, {"frequency_cm-1": 352, "symmetry": "Bu (⊥ b)", "relative_intensity": 49, "raman_active": false, "kinetic_energy": "F 92%", "motion": "stretches Y–F"}, {"frequency_cm-1": 356, "symmetry": "Bg", "relative_intensity": null, "raman_active": true, "kinetic_energy": "F 99%", "motion": "stretches Y–F"}, {"frequency_cm-1": 357, "symmetry": "Ag", "relative_intensity": null, "raman_active": true, "kinetic_energy": "F 99%", "motion": "stretches Y–F"}, {"frequency_cm-1": 398, "symmetry": "Ag", "relative_intensity": null, "raman_active": true, "kinetic_energy": "F 98%", "motion": "stretches Y–F"}, {"frequency_cm-1": 429, "symmetry": "Ag", "relative_intensity": null, "raman_active": true, "kinetic_energy": "F 91%", "motion": "stretches Y–F"}, {"frequency_cm-1": 460, "symmetry": "Bu (⊥ b)", "relative_intensity": 3, "raman_active": false, "kinetic_energy": "F 99%", "motion": "stretches Y–F"}]}, "structure": {"cell": {"a": 14.723, "b": 3.677, "c": 5.62, "beta": 109.8}, "sites": [["Y", "4i", 0.3193, 0, 0.3124], ["Sn", "2a", 0, 0, 0], ["F", "4i", 0.1026, 0, 0.4666], ["F", "4i", 0.1841, 0, 0.9604], ["F", "4i", 0.2867, 0, 0.6729], ["F", "4i", 0.4538, 0, 0.2114]], "relaxed_in": "r²SCAN", "starting_structure": "a calculated one from the Alexandria database"}, "ground_state": {"method": "r²SCAN", "program": "dft", "energy_above_hull_meV_per_atom": 60, "magnetic_order": "none"}, "notes_on_the_results": {"notes": ["The second strongest line, at 261 cm⁻¹, is 86% as strong as the strongest, so a small error could make them change places.", "The Born charges, as means over directions and each element's atoms, are 3.85 for Y, 3.41 for Sn and −1.39 for F. A line's dipole needn't follow from the mean Born charges, since their principal values run from −2.05 to −0.58 for F.", "The lowest vibration at Γ, at 15i cm⁻¹, is too near zero to tell whether the crystal would distort."]}, "run_times": {"this_property": ["r²SCAN DFPT Γ-point phonons, permittivity and Born charges with their ground state (11 atoms, 64 k-points, further k-points of its own for the field's response): 29 s on 16 vCPUs (Intel Xeon)."]}}